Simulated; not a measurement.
{"formula": "V2O5", "space_group": "Pnma", "property": "lattice thermal conductivity", "of": {"temperature_K": 600}, "method": {"name": "the phonons' Boltzmann equation with three-phonon, four-phonon and isotope scattering, and wave-like tunnelling between branches, on forces from r²SCAN+rVV10", "program": "The DFT code, phono3py 4.13 and FourPhonon 1.3, with our own scripts for the force constants", "known_error": "In our tests near 300 K, some in PBEsol, crystals that were too anharmonic for this method or had imaginary modes came out at 0.3 to 4 times the measured value."}, "notes": ["An element's sites are numbered in the order in which the structure lists them.", "Wavevectors q are in the reciprocal axes of the conventional cell.", "The remaining notes are on the crystal's structure and ground state.", "A crystal with this formula and space group has been made, but this one began from another, predicted structure, and needn't have the same arrangement of atoms.", "In our tests on thirteen oxides of pentavalent V, the gap in r²SCAN was from 13% narrower than the measured one to 30% wider, and more often wider."], "caution": "Some of these results are doubtful; see the notes after them.", "values": {"conductivity_W_per_m_K": null}, "structure": {"cell": {"a": 9.038, "b": 5.846, "c": 7.62}, "sites": [["V", "4c", 0.079, 0.25, 0.1822], ["V", "4c", 0.3211, 0.25, 0.8452], ["O", "4c", 0.192, 0.25, 0.7076], ["O", "4c", 0.2435, 0.25, 1.0592], ["O", "4c", 0.4378, 0.25, 0.4423], ["O", "8d", 0.0757, 0.4958, 0.316]], "relaxed_in": "r²SCAN+rVV10", "starting_structure": "a calculated one from the Materials Project"}, "ground_state": {"method": "r²SCAN+rVV10", "program": "dft", "energy_above_hull_meV_per_atom": 55, "magnetic_order": "none"}, "notes_on_the_results": {"notes": ["The conductivity isn't settled, since the calculation gives its phonons a mean width of 22.1% of their frequencies, counting none as over 100%, which is too wide for the method, whose limit is 8%. That width may be the method's error, since the crystal has stiff bonds, with phonons up to 1101 cm⁻¹, and where such bonds swing, as in a molecular ion, this method can overstate four-phonon scattering. Without four-phonon scattering, whose calculated rates are unsure once they are so high, the mean width would be 6.9%. The fitted force constants give no imaginary phonon.", "Much of the heat would pass by tunnelling between modes, which this method overestimates in a crystal of weakly bound layers, chains or molecules. The solution itself came to 1.19 W/(m K), as a mean over directions. That and the figures below may be far off, and count as no values. In our tests, crystals that were too anharmonic mostly came out at 0.4 to 0.9 times their measured conductivities, but CuI at 4 times. The force constants were fitted to the forces in 50 randomly displaced supercells, with Born charges found by perturbation theory with r²SCAN.", "By direction, the solution came to 1.12 W/(m K) along a, 1.28 along b and 1.16 along c. The lowest isn't settled, since much of it is tunnelling between modes, which this method overestimates across weakly bound layers or chains.", "The heat capacity is 2.56 MJ/(m³ K). In displacements as large as classical thermal motion's, the cubic forces are 22% of the harmonic ones. The strongest bonds set that figure, which says little of a loosely held atom. Over all the modes, most of which carry little heat, the phonons' widths are on average 22.1% of their frequencies, and would be 6.9% without four-phonon scattering. Four-phonon collisions make 53% of the scattering of those that carry the heat.", "Half of the heat is carried by phonons below 468 cm⁻¹, and nine tenths below 861, in a spectrum that reaches 1101 and whose widest gap runs from 359 to 453. Half is carried by free paths of over 0.82 nm, in modes that hold 2.5% of the heat capacity. Half is carried by phonons that are faster than 2.3 km/s, and half by those that live longer than 0.19 ps. These medians follow whichever modes still carry the heat, so more scattering can raise them.", "By frequency, in steps of 100 cm⁻¹ from zero, the shares of the heat are 32, 10, 4, 3, 1, 4, 1, 20 and 21%, with 3% above 900. By branch, counted from the lowest at each wavevector, the first 6 carry 8, 6, 5, 1, 2 and 1%, and the other 78 together 76%.", "These are the 8 modes with the largest shares of the heat on this mesh of 175 wavevectors, each with its number of equivalent wavevectors, its frequency, speed and lifetime, and their joint share: branch 70 at q = (2/5, 1/7, 1/5), ×8, 778 cm⁻¹, 11 km/s, 0.21 ps, 3.4%; branch 70 at q = (1/5, 1/7, 0), ×4, 818 cm⁻¹, 17 km/s, 0.10 ps, 1.9%; branch 69 at q = (2/5, 1/7, 1/5), ×8, 748 cm⁻¹, 8.3 km/s, 0.19 ps, 1.8%; branch 70 at q = (1/5, 0, 1/5), ×4, 793 cm⁻¹, 14 km/s, 0.11 ps, 1.6%; branch 70 at q = (2/5, 1/7, 0), ×4, 751 cm⁻¹, 13 km/s, 0.13 ps, 1.6%; branch 3 at q = (1/5, 0, 0), ×2, 23 cm⁻¹, 2.8 km/s, 2.9 ps, 1.5%; branch 69 at q = (1/5, 2/7, 1/5), ×8, 791 cm⁻¹, 8.0 km/s, 0.15 ps, 1.3%; branch 70 at q = (1/5, 1/7, 1/5), ×8, 834 cm⁻¹, 11 km/s, 0.08 ps, 1.2%. The modes nearest Γ also stand for the longer waves that the mesh misses, so their shares, and those of the lowest frequencies, depend on the mesh. The four-phonon rates are sampled at random, so the lifetime and share of a mode that is scattered mostly that way can be far off.", "It would be 39% higher without four-phonon scattering, the same with one isotope of each element, and the same by relaxation times, which treat every collision as resisting the flow. Tunnelling between modes gives 76% of it, or 0.91 W/(m K), which is left out of the shares of the heat above. In grains of 100 nm, whose walls scatter every phonon, it is 1.18 W/(m K), or 99% as much. Of the heat in those grains, tunnelling aside, half is carried below 476 cm⁻¹ and nine tenths below 861, and the lowest three branches carry 19%. Tunnelling isn't calculated again for the mean values without four-phonon scattering, with one isotope of each element and in grains, but is held at 0.91 W/(m K).", "By the fitted force constants, the lowest optical mode at Γ is 42 cm⁻¹, moving the atoms mostly along b, with 59% of its kinetic energy on V (30% on V1 and 28% on V2) and 41% on O (16% on O4 and 10% on O3); and the lowest mode of the waves that double the cell, at q = (0, 1/2, 1/2), is 25 cm⁻¹, with 54% of its kinetic energy on O (22% on O3 and 14% on O4) and 46% on V (26% on V1 and 20% on V2). Under 40 cm⁻¹ the fit can be off by tens of cm⁻¹, and can hide a weak instability.", "At 600 K its phonons are strongly damped. Heat then also shifts their frequencies, which is left out, and can change the value by a third or more. The widths and the four-phonon share may be too high, and the conductivity too low, since the crystal has stiff bonds, with phonons up to 1101 cm⁻¹, and where such bonds swing, as in a molecular ion, this method can overstate four-phonon scattering.", "A separate calculation of its harmonic spectrum, by frozen waves, found no imaginary mode at its own wavevectors.", "The remaining notes are on the crystal's structure and ground state.", "The crystal's relaxation moved far from the starting structure.", "The crystal lies 55 meV per atom above another structure of this formula, one from our own calculations in space group P4/n.", "Another structure of this formula, a measured one (COD 2020756) in space group Pmmn, lies 42 meV per atom below the crystal."]}, "run_times": {"this_property": ["Drawing of randomly displaced supercells: 2 s on 4 vCPUs (AMD EPYC).", "r²SCAN+rVV10 single point, 54 runs: from 10 s (112 atoms, 2 k-points) to 49 s (140 atoms, 6 k-points) on 16 vCPUs (AMD EPYC), summing to 20 min.", "r²SCAN DFPT permittivity and Born charges with their ground state (28 atoms, 24 k-points, further k-points of its own for the field's response): 23 s on 16 vCPUs (AMD EPYC).", "phono3py and FourPhonon, phonon Boltzmann transport with three-phonon scattering and randomly sampled four-phonon processes, after a fit of force constants to given forces (28 atoms, 175 three-phonon q-points): 5.4 min on 16 vCPUs (AMD EPYC).", "Together these used 7.0 vCPU-hours."]}}